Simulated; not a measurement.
{"property": "XPS core-level shifts at a defect", "host": "quartz-type GeO₂", "formula": "GeO2", "space_group": "P3_121", "defect": "a vacancy of O next to an interstitial H", "symbol": "v_O–H_i(+1)", "charge": 1, "series": ["Core-level shifts of the host's atoms around an interstitial guest next to a vacancy of O in quartz-type GeO₂"], "method": "Every value is calculated by DFT, and not measured, in the plane-wave PAW program VASP 6.6.1. The cell has 126 sites, on a lattice from r²SCAN in our DFT code, with one mean-value k-point, a cutoff of 410 eV, a finer grid for the density than usual and the PAW files Ge_d_GW, H and O. The start is the lowest state of this charge in an earlier search of many sites, shapes and spins, in r²SCAN and HSE06. Its relaxation is in the meta-GGA r²SCAN, as a closed shell. That state's bonds, charges and core levels are used to choose at most three atoms, within 5.5 Å of the defect. On that structure, r²SCAN, the screened hybrid HSE06 and the GGA PBEsol give each one's binding energy as the difference of two total energies (ΔSCF), without and with a whole core hole. Its electron leaves the cell, the valence electrons relax, and the atoms and the other core electrons are held. The hole has no spin, and there is no spin–orbit coupling. Such an energy holds a constant of the PAW file, so only its shift is given, from a reference in the same supercell. Our own code aligns each cell with the perfect one by its far atoms' core levels, and takes out the potential of a charged defect's images, as Kumagai and Oba's point charges (Phys. Rev. B 89, 195205) in the crystal's calculated static permittivity. Bader charges are from critic2, with the smooth valence density summed in the whole density's basins, so they can differ from all-electron ones. The warm-ups start from neutral atoms' density, which in a charged cell draws a harmless warning from VASP's mixer (BRMIX).", "definitions": "A positive shift is to a higher binding energy. It's that between two peaks of one sample, with one Fermi level, in the limit of few defects. A defect that moves the Fermi level also moves all the peaks together, which isn't counted. A charged defect's own potential is counted, with no screening by free carriers or by a nearby defect of the other sign. The initial-state part is from the Kohn–Sham core level in the ground state, and the screening part is the rest, which is negative where the electrons screen the hole better than at the reference. The final state is the one that an SCF with a closed shell reached, and there are no satellites, widths or intensities. Few atoms lie beside a dilute defect, so a shift doesn't show that its peak could be seen. A small v is a vacancy.", "lab_check": "This method missed its lab check, whose mark was a mean miss of 25%. On 36 shifts of a host's atom with one or two known bonds changed, r²SCAN's mean miss was 0.63 eV, or 56% of the measured shifts' mean size (59% in HSE06 and 52% in PBEsol). Of the 34 that were measured at 0.3 eV or more, it gave 33 the right sign and 1 almost no shift, but it gave the smaller shift of Si–H in silicon the wrong sign. All are lines of O, C, Si, Ge or As, so no metal's line was checked, and none was measured at a lone defect in a bulk crystal. They are of the same bond at a surface, at an interface or in a film, where its strain, screening and charge differ. Our shift was too large in 13 of the 14 where our defect was charged (mostly O–H), and too small in 15 of the 22 where it was neutral. On 6 shifts between two forms of a guest, mostly in heavily doped or implanted samples, r²SCAN's mean miss was 2.55 eV (89%), with every sign right. Most of that miss is from two shifts in SiO₂ between forms of opposite charge, which it made about 2.5 times too large.", "known_error": "In our tests in r²SCAN, a cell about twice as large moved 35 shifts at 16 charged defects by a mean 0.02 eV (1.5% of their mean size) and at most 0.08, and 12 shifts at 6 neutral ones by a mean 0.04 eV (6%) and at most 0.15, at a deep defect in silicon. A cutoff of 600 eV with harder PAW files for the light elements moved 20 shifts by a mean 0.01 eV (0.7%). Like atoms' core levels in the perfect cells differ by up to 0.04 eV, and mostly by under 0.01, so a shift of under 0.1 eV means little. Searching 61 defects again, with three times the random moves, found a lower state at 7 of their 183 stable charges (4%).", "notes": ["Any electrons in the empty site are counted in its neighbours' Bader charges, and can be shared out unevenly among like atoms, so only their sum is reliable.", "H has no core level."], "lines": [{"line": "Ge 2p", "atom": "Ge3", "which": "the Ge whose bonds the defect changes most, or one of several such, which is on or near a site of its own, 1.3 Å from the nearest part of the defect", "neighbours_in_r²SCAN": "3 O at 1.74 to 1.95 Å and 1 Ge at 2.50 Å", "Bader_charge_in_r²SCAN_e": 1.79, "against": "the line of Ge in the perfect crystal", "shift_eV": {"r²SCAN": 0.84, "HSE06": 0.89, "PBEsol": 0.82}, "agreement_between_methods": "The three methods agree on the sign. They span 0.07 eV, or 8% of their mean size.", "parts_in_r²SCAN_eV": {"initial_state": 1.28, "screening": -0.44}, "alignment_and_images_included_in_r²SCAN_eV": 0.52, "reference_sites_in_r²SCAN": [{"neighbours": "4 O at 1.75 to 1.76 Å", "Bader_charge_e": 2.52}]}, {"line": "O 1s", "atom": "O2", "which": "an O that is bonded to H, and is on or near a site of its own, 1.0 Å from the nearest part of the defect", "neighbours_in_r²SCAN": "1 H at 1.01 Å and 2 Ge at 1.87 to 1.95 Å", "Bader_charge_in_r²SCAN_e": -1.29, "against": "the line of O in the perfect crystal", "shift_eV": {"r²SCAN": 2.55, "HSE06": 2.59, "PBEsol": 2.4}, "agreement_between_methods": "The three methods agree on the sign. They span 0.19 eV, or 8% of their mean size.", "parts_in_r²SCAN_eV": {"initial_state": 2.43, "screening": 0.12}, "alignment_and_images_included_in_r²SCAN_eV": 0.53, "reference_sites_in_r²SCAN": [{"neighbours": "2 Ge at 1.75 to 1.76 Å", "Bader_charge_e": -1.26}]}], "structure_in_r²SCAN": {"shape": "One H lies between the sites, with 1 O at 1.01 Å. A 2-fold site of O is empty, 2.69 Å from the H. Of the host's other atoms, these have drawn together: Ge–Ge from 3.16 to 2.50 Å.", "largest_force_eV_per_Å": 0.03, "triplet_above_the_closed_shell_at_this_structure_and_k_point_eV": 4.19, "nearest_and_most_shifted_atoms": {"columns": "atom, x, y and z (Å from the defect's middle), Bader charge (e), and initial-state shift (eV; Ge 2p and O 1s) from its own site in the perfect crystal, or for one of the defect's own atoms from its reference", "rows": ["H1 -0.404 0.516 1.173 +0.69 –", "O2 -0.401 -0.490 1.217 -1.29 +2.43", "Ge3 0.739 -1.272 -0.159 +1.79 +1.28", "Ge4 1.441 0.644 -1.602 +1.99 +0.94", "O5 -0.375 2.244 0.893 -1.28 +1.06", "Ge6 -1.993 -1.065 2.004 +2.51 +1.22", "O7 -0.101 -2.770 -0.444 -1.24 +0.75", "O8 -2.570 0.472 2.578 -1.25 +0.78", "O9 0.353 1.934 -2.100 -1.25 +0.71", "O10 -2.574 1.134 -0.296 -1.27 +0.66", "O11 2.460 1.171 -0.261 -1.26 +0.56", "Ge12 -1.980 2.689 0.255 +2.51 +0.71", "O13 2.385 0.323 -3.046 -1.24 +0.65", "O14 2.103 -1.811 0.791 -1.25 +0.58", "Ge15 0.550 3.117 2.157 +2.52 +0.67", "O16 -0.278 -0.970 -4.035 -1.27 +0.59", "O17 -2.786 -1.817 0.654 -1.24 +0.79", "O18 -1.897 -2.090 3.395 -1.26 +0.76"]}, "primitive_cell_Å": ["4.9873 0.0000 0.0000", "-2.4936 4.3191 0.0000", "0.0000 0.0000 5.6746"], "supercell_matrix": [[0, 1, -2], [2, -1, 0], [-3, -2, 0]], "nearest_image_Å": 12.4}, "run_times": ["r²SCAN relaxation in VASP, with core levels and a triplet's single point (126 atoms): 2,135 s on 16 vCPUs (AMD EPYC).", "r²SCAN relaxation of the perfect cell in VASP, with core levels (126 atoms): 855 s on 16 vCPUs (AMD EPYC).", "r²SCAN single point in VASP, and its Bader charges in critic2, 2 runs (126 atoms): 486 to 512 s each on 16 vCPUs (AMD EPYC, Intel Xeon).", "r²SCAN single points without a core hole and with each, in VASP, from a semilocal warm-up, 3 runs (126 atoms): 548 to 727 s each on 16 vCPUs (AMD EPYC).", "HSE06 single point without a core hole, in VASP, from a semilocal warm-up, 2 runs (126 atoms): 1,128 to 1,327 s each on 16 vCPUs (AMD EPYC).", "HSE06 single point with a core hole, in VASP, from a semilocal warm-up, 4 runs (126 atoms): 1,235 to 1,806 s each on 16 vCPUs (AMD EPYC, Intel Xeon).", "PBEsol single points without a core hole and with each, in VASP, from a semilocal warm-up, 3 runs (126 atoms): 282 to 550 s each on 16 vCPUs (AMD EPYC).", "PBEsol single point without a core hole, in VASP, from a semilocal warm-up (126 atoms): 123 s on 16 vCPUs (AMD EPYC)."]}